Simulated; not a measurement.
{"formula": "Mg2Co5SiB2", "space_group": "P4/mbm", "property": "electric field gradients and quadrupole couplings", "method": {"name": "r²SCAN", "program": "dft", "known_error": "In our tests on 74 crystals, 83 quadrupole couplings of various elements lay typically 10% from the measured ones, and within 25% four times in five, though small ones can be far off."}, "notes": ["The gradients are for atoms at rest. Vzz is the tensor's principal value of largest size. A coupling is the size of eQVzz/h, for the isotope's tabulated quadrupole moment Q (Stone, IAEA, INDC(NDS)-0833, 2021). A site's number counts its element's sites in the structure's order.", "At Mg, Co1, Co2 and Si, a coarser mesh of k-points may change the gradient by up to a quarter, or by 0.04 × 10²¹ V/m² where it is small."], "caution": "Some of these results are doubtful; see the notes after them.", "structure": {"cell": {"a": 8.645, "c": 2.72}, "sites": [["Mg", "4g", 0.1755, 0.6755, 0], ["Co", "2c", 0, 0.5, 0.5], ["Co", "8j", 0.0689, 0.2133, 0.5], ["Si", "2a", 0, 0, 0], ["B", "4g", 0.3768, 0.8768, 0]], "relaxed_in": "r²SCAN", "starting_structure": "a calculated one from the Alexandria database"}, "values": {"sites": {"Mg": {"Vzz_1e21_V_per_m2": 0.77, "asymmetry": 0.59, "isotope": "25Mg", "quadrupole_coupling_size_MHz": 3.7, "highest_NQR_line_MHz": 1.05}, "Co1": {"Vzz_1e21_V_per_m2": 2.68, "asymmetry": 0.02, "isotope": "59Co", "quadrupole_coupling_size_MHz": 27.3, "highest_NQR_line_MHz": 5.84}, "Co2": {"Vzz_1e21_V_per_m2": -2.27, "asymmetry": 0.09, "isotope": "59Co", "quadrupole_coupling_size_MHz": 23.0, "highest_NQR_line_MHz": 4.93}, "Si": {"Vzz_1e21_V_per_m2": 3.06, "asymmetry": 0.0}, "B": {"Vzz_1e21_V_per_m2": 0.1, "asymmetry": 0.02, "Vzz_axis": "at right angles to c", "isotope": "11B", "quadrupole_coupling_size_MHz": 0.094, "highest_NQR_line_MHz": 0.047}}}, "ground_state": {"method": "r²SCAN", "program": "dft", "energy_above_hull_meV_per_atom": 0, "magnetic_order": "none"}, "notes_on_the_results": {"notes": ["At B, a coarser mesh of k-points changes the gradient by 6%.", "Among the atoms of B, Vzz lies along 2 different directions.", "By Löwdin's projections, B's p orbital along the axis of Vzz holds 1.01 electrons, and the two across it 0.96 each on average. These counts move charge from anions to cations, so they compare only between sites with like neighbours, and to about 0.03 electron. In our tests an imbalance of under 0.2 electron followed the gradient poorly."]}, "run_times": {"this_property": ["r²SCAN single point with electric field gradients, 2 runs (20 atoms): 11 s (450 k-points) and 16 s (936 k-points) on 16 vCPUs (AMD EPYC).", "r²SCAN single point (20 atoms, 450 k-points): 18 s on 16 vCPUs (AMD EPYC).", "Together these used 12 vCPU-minutes."]}}